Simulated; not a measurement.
{"formula": "SrFeTeO6", "space_group": "P-31c", "property": "refractive index and optical absorption", "method": {"name": "r²SCAN+U by independent particles, moved to HSE06's gap, without excitons, local fields, phonons or spin–orbit coupling", "program": "dft", "known_error": "We have no test on magnets, and in our tests on 54 other crystals with direct gaps over 1.2 eV, it missed the refractive index measured below the gap by 3% on average."}, "notes": ["Spin–orbit coupling, which is left out, may change the gap and this spectrum.", "HSE06 can hold up moments and open a false gap in a compound that is really a metal, as many with one d electron or a mixed valence are.", "The onsets share the error of HSE06's gap. In our tests on 44 magnetic insulators of 3d metals, HSE06 missed the measured gap, mostly an edge of absorption, by 0.7 eV on average, and was usually too wide.", "The remaining notes are on the crystal's structure and ground state.", "In our tests on oxides, the gap in r²SCAN with a U missed measured ones by 0.5 eV on average, and was about as often too wide as too narrow.", "r²SCAN+U can choose the wrong magnetic order, or give one to a crystal that really has none."], "caution": "Some of these results are doubtful; see the notes after them.", "structure": {"cell": {"a": 5.146, "c": 10.799}, "sites": [["Sr", "2b", 0, 0, 0], ["Fe", "2c", "1/3", "2/3", 0.25], ["Te", "2d", "2/3", "1/3", 0.25], ["O", "12i", -0.0034, 0.379, 0.1495]], "relaxed_in": "r²SCAN+U (U = 2.5 eV on Fe)", "starting_structure": "a calculated one from the Alexandria database"}, "values": {"refractive_index_at_long_wavelengths": 2.15, "electronic_permittivity": 4.64, "refractive_index_at_589_nm": 1.98, "refractive_index_at_589_nm_by_polarisation": {"across c": 2.0, "along c": 1.99}, "birefringence_at_long_wavelengths": 0.41, "birefringence_at_589_nm": 1.414, "abbe_number": null, "onset_of_direct_absorption_at_1_per_μm_eV": 1.62, "onset_above_band_gap_eV": 0.12, "onset_of_direct_absorption_at_10_per_μm_eV": 1.91, "direct_absorption_at_589_nm_per_μm": 8.5, "efficiency_of_an_ideal_solar_cell_0.5_μm_thick_by_direct_absorption_percent": 22.2}, "ground_state": {"method": "r²SCAN+U", "program": "dft", "energy_above_hull_meV_per_atom": 18, "magnetic_order": "ferromagnetic", "kind_of_order_is_decided_in_this_method": false}, "notes_on_the_results": {"notes": ["Every transition is moved up by 1.14 eV, which makes the least direct gap 1.62 eV, as in HSE06. The band gap in HSE06 is 1.50 eV, and without phonons nothing is absorbed between the two.", "The transition across r²SCAN+U's least direct gap, at M, is weak: its Kane energy 2|p|²/m is 0.16 eV, as a mean over polarisations (0.22 across c and 0.02 along c). No transition at that point up to 3.0 eV higher has a mean Kane energy of 1 eV.", "Some polarisation reaches 1 per μm at 1.62 eV, and at 1.90 eV all of them do, a spread of 0.28 eV. By axis, it is first reached at 1.62 eV across c and 1.90 eV along c.", "Up to 9 eV, the mean ε₂, smoothed by 0.1 eV, has 6 peaks, of which the lowest in energy and the most prominent are 2.3 at 1.9 eV, 3.9 at 3.0 eV, 4.0 at 5.2 eV and 2.8 at 7.4 eV.", "Light of 589 nm lies above the direct gap, so the index there is the real part of a complex one, which we haven't tested and which can change fast with the wavelength. The mean index doesn't rise from 656 nm to 486, where it is 2.42 and 2.31, so it has no Abbe number.", "Sunlight (AM1.5G) offers 29.0 mA/cm² above the band gap of 1.50 eV, of which a film 500 nm thick on a mirror, with no reflection at its front, absorbs 20.2 by direct transitions. With only the radiative loss of a perfect absorber with that gap, a film's efficiency would be 22.2%. That is as uncertain as the absorption near the edge.", "The shift exceeds the gap that it corrects, so the strength of the absorption near the edge is uncertain. Where that absorption is strong, the index is uncertain too, even at long wavelengths. In a magnet one shift for all transitions is crude, and those within an ion's own shell, which colour many such crystals, are missing. Its magnetic order, with its orbitals, has less symmetry than the given structure, and so adds to any difference between polarisations. Domains, or warmth, would average that part out. If p, d or f levels of Te form a band edge, spin–orbit coupling mixes them, which can brighten a weak or forbidden transition, though not one that parity forbids, and can shrink the spread between polarisations.", "The order of its spins splits polarisations that the given structure makes alike, so the spread of the onsets is unsure, and the birefringence may owe something to that order.", "The remaining notes are on the crystal's structure and ground state.", "The magnetic order is undecided, since the lowest states are too close to rank with confidence.", "The gap depends on the order: in r²SCAN+U and on the same k-points, another state, with opposed spins and no net moment, has a gap that is 0.17 eV wider.", "A distortion to a lower symmetry strains the crystal by up to 2.6% and shifts atoms by up to 0.09 Å, which is averaged out in the structure that is given."]}, "run_times": {"this_property": ["HSE06 single point with band energies (18 atoms, 30 k-points, bands at 4 k-points, spin-polarised): 42 s on 16 vCPUs (AMD EPYC).", "r²SCAN+U single point with independent-particle optics (18 atoms, 192 k-points, 156 bands, k·p interpolation between the k-points, spin-polarised): 68 s on 16 vCPUs (AMD EPYC).", "r²SCAN+U single point with independent-particle optics (18 atoms, 192 k-points, 1 k-point for the optics, 42 empty bands, spin-polarised): 45 s on 16 vCPUs (AMD EPYC).", "Together these used 41 vCPU-minutes."]}}